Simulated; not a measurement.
{"formula": "LiTl3S2", "space_group": "C2/m", "property": "orbital make-up of the electronic states", "method": {"name": "r²SCAN+rVV10, with Löwdin's projections of the states", "program": "our DFT code", "known_error": "In our tests on 61 crystals, our DFT code and VASP agreed within 0.05 eV on a centre and 1 point on a share nine times in ten, but another choice of orbitals often changes a share by 10 to 60% of itself, and typically moves a centre by 0.1 eV, or by 0.3 for an early metal's d and 0.7 for a metal's p."}, "notes": ["Our DFT code projects the states on free atoms' orbitals, made orthogonal by Löwdin's method, and our own script averages over energy, so counts and shares are approximate.", "A shell's centre is the mean energy of the middle 80% of its filled states, over all its element's atoms, and its marks are the means around their 10% and 90% points. Its count includes its share of the bonds, so a formally empty shell has one too.", "Energies are from the valence-band top, and states are counted down to −17 eV. A shell may have gaps between its marks, so its centre is a mean and needn't be a level. Weight in a distant band can pull a mark far out, and the centre too.", "The shares of the highest filled and the lowest empty state are means over any states that are degenerate with them. Those within 0.3 eV can differ, since a flatter band nearby can outweigh that state.", "The rest of the states lies in shells that aren't named, such as most elements' outer s, or in no orbital, as between the atoms. Most metals' empty p shells aren't projected on, so their neighbours' counts and shares take in part of that weight.", "These states are calculated without spin–orbit coupling, which would split Tl 6p.", "The remaining notes are on the crystal's structure and ground state.", "The gap in r²SCAN+rVV10 is typically 20 to 30% too narrow, by our tests."], "values": {"filled_shells": {"Tl 6s": {"electrons_per_atom": 1.7, "centre_eV": -4.43, "lower_mark_eV": -6.5, "upper_mark_eV": -0.7}, "Tl 6p": {"electrons_per_atom": 1.1, "centre_eV": null, "lower_mark_eV": null, "upper_mark_eV": -0.8}, "S 3p": {"electrons_per_atom": 4.8, "centre_eV": -1.83, "lower_mark_eV": -4.8, "upper_mark_eV": -0.6}}, "shares_within_0.3_eV_of_the_valence_band_top_percent": {"S 3p": 63, "Tl 6s": 24, "Tl 6p": 10, "the rest": 3}, "shares_within_0.3_eV_of_the_conduction_band_bottom_percent": {"Tl 6p": 72, "S 3p": 13, "Tl 6s": 3, "the rest": 12}, "shares_of_the_highest_filled_state_percent": {"S 3p": 68, "Tl 6s": 23, "Tl 6p": 7, "the rest": 3}, "shares_of_the_lowest_empty_state_percent": {"Tl 6p": 72, "S 3p": 14, "Tl 6s": 2, "the rest": 13}}, "structure": {"cell": {"a": 16.929, "b": 3.963, "c": 11.296, "beta": 122.8}, "sites": [["Li", "4i", 0.0731, 0, 0.1519], ["Tl", "4i", 0.1494, 0, 0.5052], ["Tl", "4i", 0.2696, 0, 0.8664], ["Tl", "4i", 0.4484, 0, 0.2608], ["S", "4i", 0.0962, 0, 0.9534], ["S", "4i", 0.3552, 0, 0.6894]], "relaxed_in": "r²SCAN+rVV10", "starting_structure": "a calculated one from the Alexandria database"}, "ground_state": {"method": "r²SCAN+rVV10", "program": "our DFT code", "energy_above_hull_meV_per_atom": 36, "magnetic_order": "none"}, "notes_on_the_results": {"notes": ["Part of Tl 6p lies far down, among the s bands, which pull its lower mark down to −11.7 eV, and can pull its centre too, which comes out at −3.63 eV, so neither is given as a value."]}, "run_times": {"this_property": ["Our DFT code, r²SCAN+rVV10 single point with density of states (12 atoms, 7×7×7 k-mesh, 15×15×15 k-mesh for the density of states): 3.0 min on 16 vCPUs (Intel Xeon)."]}}